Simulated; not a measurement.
{"formula": "BaFe2P2", "space_group": "I4/mmm", "property": "surface energy and work function", "of": {"face": "(0 0 1)", "termination": "half a plane of Ba, with P at 1.94 Å beneath it as cut"}, "method": {"name": "r²SCAN on a slab", "program": "dft", "known_error": "In our r²SCAN tests on four faces of Fe and Ni, work functions were 0.25 to 1.0 eV too low, and Fe's mean surface energy matched measurement; other magnets' are untested."}, "notes": ["Those differ slightly, which adds to the error of any difference between the runs, and can by itself fail a check.", "The slab was started in the crystal's magnetic order, and no other was tried at the face.", "The surface stress is rough: in our test on one face of a metal, it went from 0.8 to 1.9 N/m with the mesh and the thickness.", "The moments are sizes, for each element's outermost atoms, however deep those lie. Each is within a sphere whose radius is about 0.4 of its atom's shortest bond, so a change in that bond at the face changes the value by that alone.", "The cut leaves half of one plane on each side, and a face that ends in a whole plane can have very different values.", "The cut breaks 26.3 Ba–P (3.33 to 3.41 Å) bonds per nm², for the two new faces together.", "The slab is bare and stoichiometric. A learned potential (PET-OMat) chose its cut and starting positions, from which r²SCAN relaxed it. A reconstruction may have been missed, and no other thickness was tried.", "The remaining notes are on the crystal's structure and ground state.", "In square sheets of Fe in tetrahedra, r²SCAN gives moments that are too large, and often a gap. Real crystals with such sheets are mostly metals, with smaller moments or, as in FeSe and LiFeAs, no magnetic order.", "r²SCAN can give a metal moments that are too large, or that the real one lacks, and can choose the wrong order."], "caution": "The crystal's structure or ground state is in some doubt; see the notes after the results.", "structure": {"cell": {"a": 3.899, "c": 12.69}, "sites": [["Ba", "2a", 0, 0, 0], ["Fe", "4d", 0, 0.5, 0.25], ["P", "4e", 0, 0, 0.3472]], "relaxed_in": "r²SCAN", "starting_structure": "a measured one from the Crystallography Open Database", "slab": {"atoms": 20, "thickness_A": 12.7, "surface_cell": {"a": 5.42, "b": 5.61, "gamma": 90.0}}}, "values": {"surface_energy_J_per_m2": 0.76, "work_function_eV": 1.51, "tensile_surface_stress_averaged_over_directions_N_per_m": 0.6, "outer_atoms_move_out_from_slab_middle_A": {"Ba": -0.37}, "moment_within_spheres_of_topmost_atoms_μB": {"Fe": 2.59}, "their_moment_within_spheres_in_the_crystal_μB": {"Fe": 2.55}}, "ground_state": {"method": "r²SCAN", "program": "dft", "energy_above_hull_meV_per_atom": 0, "magnetic_order": "antiferromagnetic"}, "notes_on_the_results": {"notes": ["The remaining notes are on the crystal's structure and ground state.", "Its volume ends 5% larger than in the measured structure from which it began, which is beyond the usual error.", "In its magnetic order, a distortion strains the crystal by up to 1.8%, which is averaged out in the structure that is given."]}, "run_times": {"this_property": ["The learned potential PET-OMat, first guess at the structure, which DFT may not use (10 atoms): 11 s on 4 vCPUs (AMD EPYC).", "The learned potential PET-OMat, screening and relaxations of candidate slabs, 3 runs (at most 96 atoms): from 51 s (1 face) to 2.3 min (12 faces) on 16 vCPUs (AMD EPYC), summing to 4.1 min.", "r²SCAN relaxation in a fixed cell, 4 runs (spin-polarised, cell with vacuum): from 72 s (30 atoms, 30 k-points, 6 steps) to 4.1 min (30 atoms, 30 k-points, 7 steps) on 16 vCPUs (AMD EPYC), summing to 8.4 min.", "r²SCAN single point (20 atoms, 100 k-points, spin-polarised, cell with vacuum): 3.1 min on 16 vCPUs (AMD EPYC).", "r²SCAN single point, 6 runs (spin-polarised): from 37 s (10 atoms, 1,100 k-points) to 4.0 min (30 atoms, 56 k-points, cell with vacuum) on 16 vCPUs, summing to 11 min.", "r²SCAN single point with band energies (30 atoms, 56 k-points, bands at 20 k-points, spin-polarised, cell with vacuum): 4.3 min on 16 vCPUs (AMD EPYC).", "Together these used 8.3 vCPU-hours.", "These runs were for 4 cuts of its faces together."]}}